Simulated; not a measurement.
{"formula": "CeBiNpN2", "space_group": "I4mm", "property": "orbital make-up of the electronic states", "method": {"name": "r²SCAN, with Löwdin's projections of the states", "program": "our DFT code", "known_error": "In our tests on 61 crystals, our DFT code and VASP agreed within 0.05 eV on a centre and 1 point on a share nine times in ten, but another choice of orbitals often changes a share by 10 to 60% of itself, and typically moves a centre by 0.1 eV, or by 0.3 for an early metal's d and 0.7 for a metal's p."}, "notes": ["Our DFT code projects the states on free atoms' orbitals, made orthogonal by Löwdin's method, and our own script averages over energy, so counts and shares are approximate.", "A shell's centre is the mean energy of the middle 80% of its filled states, over all its element's atoms, and its marks are the means around their 10% and 90% points. Its count includes its share of the bonds, so a formally empty shell has one too.", "What a shell has below the lowest energy that is counted, as in the 2s bands of N, O and F, is left out, so its count can be short.", "Energies are from the Fermi level, and states are counted down to −12 eV, or −17 for Bi 6s. A shell may have gaps between its marks, so its centre is a mean and needn't be a level. Weight in a distant band can pull a mark far out, and the centre too.", "In reality the 5f states of Np are much changed by spin–orbit coupling and by correlation, which are left out, so their figures are only a rough guide.", "Densities of states are of both spins, and are converged to about 5%, except beside narrow peaks and in dips. Those at the Fermi level are averaged over about 0.1 eV, so beside a steep edge they take in its tail.", "The rest of the states lies in shells that aren't named, such as most elements' outer s, or in no orbital, as between the atoms. Most metals' empty p shells aren't projected on, so their neighbours' counts and shares take in part of that weight.", "The d shells of Ce and Np are wide enough to take in part of the neighbours' states, so their weight in the filled states and at the Fermi level can be too high.", "These states are calculated without spin–orbit coupling, which would split Bi 6p and Ce 4f.", "The remaining notes are on the crystal's structure and ground state.", "r²SCAN leaves the 4f electron of trivalent Ce at the Fermi level, which can make an insulator a metal. A partly filled 4f shell has several states in r²SCAN, and a calculation can end in one that is up to 0.1 eV per atom above the lowest.", "A partly filled 5f shell has several states in r²SCAN, and a calculation can end in one that is up to 0.1 eV per atom above the lowest, with another gap and another ranking of the magnetic orders. In our tests, r²SCAN's volumes for metals with moments on uranium, plutonium or americium ran from 6% too small to 15% too large.", "The ground state's moments on neptunium are the spins alone, without the orbital moments that spin–orbit coupling brings. The real moments on neptunium, and their order, may be quite different, and in many such metals they vanish.", "DFT can miss strong correlation in the 5f bands of neptunium, so the real states at the Fermi level may be quite different.", "r²SCAN can give a metal moments that are too large, or that the real one lacks, and can choose the wrong order."], "values": {"filled_shells": {"Ce 5d": {"electrons_per_atom": 1.7, "centre_eV": -3.3, "lower_mark_eV": -5.5, "upper_mark_eV": -1.3}, "Ce 4f": {"electrons_per_atom": 1.0, "centre_eV": -1.45, "lower_mark_eV": -3.5, "upper_mark_eV": -0.1}, "Bi 6s": {"electrons_per_atom": 1.7, "centre_eV": -10.42, "lower_mark_eV": -10.8, "upper_mark_eV": -8.8}, "Bi 6p": {"electrons_per_atom": 3.5, "centre_eV": -1.71, "lower_mark_eV": -3.3, "upper_mark_eV": -0.5}, "Np 6d": {"electrons_per_atom": 1.9, "centre_eV": -3.45, "lower_mark_eV": -6.0, "upper_mark_eV": -1.4}, "Np 5f": {"electrons_per_atom": 3.8, "centre_eV": -1.39, "lower_mark_eV": -3.3, "upper_mark_eV": -0.3}, "N 2p": {"electrons_per_atom": 3.6, "centre_eV": -3.31, "lower_mark_eV": -4.3, "upper_mark_eV": -1.9}}, "states_at_the_fermi_level_per_eV_per_atom": 0.39, "mean_states_per_eV_per_atom_in_ranges_from_the_fermi_level": {"−1.5 to 0 eV": 0.68, "−0.3 to 0 eV": 0.71, "0 to 0.3 eV": 0.38, "0 to 1.5 eV": 2.35}, "shares_at_the_fermi_level_percent": {"Bi 6p": 28, "Np 5f": 28, "Ce 4f": 28, "N 2p": 5, "Ce 5d": 5, "Np 6d": 3, "Bi 6s": 1, "the rest": 2}, "states_at_the_fermi_level_per_eV_per_atom_of_its_element": {"Ce 5d": 0.091, "Ce 4f": 0.54, "Bi 6s": 0.021, "Bi 6p": 0.55, "Np 6d": 0.061, "Np 5f": 0.55, "N 2p": 0.05}}, "structure": {"cell": {"a": 3.939, "c": 13.669}, "sites": [["Ce", "2a", 0, 0, 0], ["Bi", "2a", 0, 0, 0.3309], ["Np", "2a", 0, 0, 0.6617], ["N", "4b", 0, 0.5, 0.0862]], "relaxed_in": "r²SCAN", "starting_structure": "a calculated one from the Alexandria database"}, "ground_state": {"method": "r²SCAN", "program": "our DFT code", "energy_above_hull_meV_per_atom": 8, "magnetic_order": "ferromagnetic"}, "notes_on_the_results": {"notes": ["Within 1.5 eV of the Fermi level the density of states, per eV and atom and averaged over about 0.1 eV, is highest (4.74) at +0.80 eV. It stays above half of that from +0.43 to +1.18 eV. Within 1.5 eV of the Fermi level it is lowest (0.34) at +0.10 eV."]}, "run_times": {"this_property": ["Our DFT code, r²SCAN single point with density of states (5 atoms, 9×9×9 k-mesh, 17×17×17 k-mesh for the density of states, spin-polarised): 1.8 min on 16 vCPUs (Intel Xeon)."]}}